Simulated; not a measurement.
{"material": "amorphous SiO₂/largely crystalline HfO₂ with an oxide layer of 75% Pa and 25% B", "family": "dipole layers between amorphous silica and largely crystalline hafnia", "design": {"dopant": "B", "codopant": "Pa", "share": 75}, "added_cations_1e14_per_cm2": {"B": 1.81, "Pa": 5.44}, "method": "Learned potentials made this structure. NEP89 quenched the two films, and PET-MAD relaxed them, and then, with every mass set to 25 u, melted the middle of the stack at 5000 K, held it at 3200 K for 4.5 ps, cooled it to 1400 K in 9 ps and then to 100 K, and relaxed it. r²SCAN at 500 eV (PAW, Γ point, dipole correction) then relaxed it for up to 12 steps, towards 0.12 eV/Å. Atoms tagged 0 stayed where the potentials put them, and those tagged 2 moved as one body. The undoped stacks' and crystalline oxides' values were calculated beforehand in the DFT code, with the same PAW files. A threshold shift is the vacuum step of a blank, which is the same stack with a layer of HfO₂, less this stack's.", "check_against_measurements": "This method missed its check: for six elements, differences between mean shifts were 0.32 V off, where 0.25 was allowed and predicting no change gives 0.44. That supports a large change's direction, and not its size. The other quantities are unchecked. No measured shift was compared for B. No measured shift was compared for Pa.", "limits": "There is no silicon channel, gate metal or fixed charge, and the layer was put at the interface by hand. The potentials have no explicit long-range electrostatics. PET-MAD's energies favour large dipoles more than r²SCAN's do, so it probably exaggerates differences between layers. The slab's free faces can set its gap. The melt's height is fixed by an assumed volume for each oxide, which the added thickness mostly repeats.", "note": "This is one small glass. Its step scatters from glass to glass by 0.6 to 1.2 V, depending on the layer, so only the mean of many is a prediction. A state's shares are as the DFT code divides it among the atoms, and another division would give other shares.", "zero_of_the_shifts": "The blank only adds HfO₂ to HfO₂, which should shift nothing, yet its vacuum step lies 0.26 ± 0.05 V from that of the stack with no layer, for an unknown cause. So the zero of these shifts is unsure by about that much, and those from the blank were mostly more negative than the measured ones. This layer's mean shift is negative from the blank and positive from the stack with no layer, so the calculation doesn't show which way it moves a threshold.", "threshold_shift_of_all_cells_V": {"mean": -0.244, "standard_error": 0.064, "cells": 126, "mean_from_the_stack_with_no_layer": 0.022}, "r2SCAN": {"vacuum_step_hafnia_less_silica_eV": -2.005, "slab_gap_eV": 2.951, "highest_filled_state_shares": {"O": 0.88, "Si": 0.02, "Hf": 0.0, "Pa": 0.09, "B": 0.0}, "lowest_empty_state_shares": {"O": 0.09, "Si": 0.0, "Hf": 0.0, "Pa": 0.9, "B": 0.0}, "threshold_shift_V": 0.109, "largest_force_left_eV_per_angstrom": 0.284, "dopants": {"B": {"effective_coordination_number": 2.97, "oxygen_bond_angstrom": 1.378, "share_of_its_oxygens_on_Si": 0.5, "share_of_its_oxygens_on_Hf": 0.33}, "Pa": {"effective_coordination_number": 5.21, "oxygen_bond_angstrom": 2.164, "share_of_its_oxygens_on_Si": 0.5, "share_of_its_oxygens_on_Hf": 0.39}}, "Si_O_Si_bridges": 38, "oxygens_on_one_Si": 20, "O_O_bonds": 0}, "structure_from_the_learned_potentials": {"cell_angstrom": [10.5, 10.5, 30.0], "elements": "O O O O Si Si O Si Si Si Si O O Si O O O O Si O O O Si O O O Si Si O Si Si Si Si O O O O Si O O O Si O Si O O O O Si O O O O O O Si Si O Si O O O O O Si O O O O Si O O Hf O O O O O O O O O O O O O O Hf O Hf O Hf O O Hf O O O O O Hf Hf O Hf O O O O O Hf O Hf Hf Hf O Hf O Hf O Hf O O O O O O Hf Hf Hf O Hf O O O Hf Hf Hf O O O O Hf Hf O O O O O Pa O O O O O O O Pa Pa O B O Pa O O B O Pa O Pa O", "tags": "11100110101111110100100100100100010101110111101110000011010011101010010111211112112221122211221212112121222222211222121212121112221211212112111211111111111111111111111111", "positions_angstrom": [[3.054, 2.338, 11.557], [9.38, 8.344, 16.403], [2.405, 8.287, 12.264], [1.158, 9.436, 7.491], [10.282, 9.322, 8.297], [6.196, 6.818, 12.855], [6.415, 0.383, 13.205], [3.871, 9.848, 6.805], [1.193, 2.611, 15.667], [7.702, 5.45, 6.756], [3.348, 0.479, 9.514], [3.798, 6.76, 10.81], [1.248, 6.118, 10.936], [9.431, 7.058, 17.377], [1.004, 10.366, 11.933], [0.483, 1.149, 16.011], [6.388, 6.367, 6.557], [10.219, 7.93, 12.092], [8.786, 3.986, 9.15], [4.925, 8.612, 6.635], [10.175, 4.764, 9.292], [4.45, 1.598, 9.126], [5.206, 7.167, 7.318], [5.156, 9.649, 15.297], [5.641, 7.363, 8.883], [8.546, 9.056, 5.717], [3.593, 6.008, 14.309], [4.771, 2.083, 7.613], [7.656, 3.997, 6.022], [1.091, 4.822, 10.0], [1.164, 9.407, 5.879], [3.706, 4.853, 8.213], [9.131, 0.048, 6.12], [4.872, 4.926, 9.366], [3.899, 6.18, 7.278], [7.987, 3.864, 10.541], [9.299, 10.493, 7.75], [7.407, 3.253, 11.942], [1.976, 1.393, 9.659], [5.036, 5.982, 13.595], [9.624, 7.906, 7.836], [6.169, 9.502, 14.088], [2.512, 5.932, 13.119], [8.031, 0.67, 12.935], [3.551, 10.194, 10.895], [0.422, 7.996, 5.471], [10.319, 9.42, 9.885], [6.293, 6.36, 11.287], [5.198, 6.357, 10.101], [3.931, 3.467, 7.381], [6.352, 2.299, 7.481], [4.395, 0.877, 6.57], [0.125, 0.099, 5.413], [2.744, 9.601, 5.62], [8.743, 1.109, 14.324], [10.239, 9.423, 11.494], [9.46, 7.758, 6.201], [7.706, 9.201, 14.564], [7.792, 2.586, 6.827], [8.871, 6.288, 5.981], [5.793, 3.143, 12.167], [8.053, 1.781, 11.799], [8.041, 3.898, 13.3], [8.246, 1.367, 5.838], [2.549, 9.874, 12.126], [8.867, 2.793, 8.039], [2.163, 2.325, 14.401], [2.251, 5.004, 8.912], [7.91, 5.144, 8.362], [2.479, 6.777, 11.742], [3.472, 9.816, 8.393], [5.765, 8.378, 12.981], [2.134, 2.452, 18.976], [3.681, 8.682, 17.231], [1.543, 9.427, 24.584], [5.751, 5.842, 20.786], [8.61, 0.913, 18.712], [3.387, 6.24, 17.449], [8.343, 4.234, 19.039], [6.785, 5.928, 24.586], [5.734, 10.261, 19.213], [5.895, 4.447, 18.601], [1.857, 7.676, 22.767], [9.6, 9.432, 24.534], [9.597, 5.936, 24.541], [9.923, 6.011, 14.737], [0.842, 1.05, 19.575], [5.638, 0.679, 24.155], [4.387, 4.186, 22.574], [8.229, 5.932, 23.065], [8.669, 7.51, 18.802], [4.343, 7.502, 20.397], [4.387, 0.679, 22.569], [7.113, 4.181, 22.771], [7.037, 6.073, 19.179], [7.112, 0.68, 22.77], [3.21, 5.783, 20.844], [4.343, 5.939, 24.532], [8.371, 5.997, 20.929], [3.366, 4.134, 18.865], [5.641, 4.18, 24.158], [4.653, 0.759, 20.45], [7.111, 7.68, 22.773], [4.69, 4.159, 20.434], [1.86, 0.679, 22.767], [9.64, 0.68, 22.58], [9.599, 2.43, 24.536], [6.786, 9.43, 24.587], [1.858, 4.183, 22.761], [2.975, 9.428, 23.051], [4.344, 9.431, 24.524], [9.577, 0.539, 20.42], [1.987, 9.615, 19.118], [0.395, 0.678, 24.162], [9.639, 4.183, 22.582], [5.637, 7.68, 24.159], [2.523, 7.684, 19.42], [0.395, 4.179, 24.162], [0.395, 6.462, 17.746], [0.393, 7.677, 24.165], [0.406, 9.266, 20.326], [1.542, 5.925, 24.585], [8.444, 9.417, 20.986], [1.542, 2.432, 24.578], [6.275, 4.655, 15.846], [3.253, 2.453, 20.856], [7.3, 2.521, 18.686], [2.978, 5.93, 23.053], [8.227, 9.43, 23.063], [4.345, 2.431, 24.523], [9.687, 4.352, 20.477], [6.786, 2.43, 24.582], [3.221, 0.046, 13.429], [8.309, 5.925, 16.973], [8.23, 2.43, 23.061], [9.673, 7.728, 20.537], [2.976, 2.432, 23.049], [3.334, 0.694, 18.868], [8.114, 2.57, 16.734], [9.64, 7.677, 22.581], [0.4, 6.123, 20.45], [1.887, 5.801, 18.954], [5.089, 10.408, 17.274], [4.387, 7.679, 22.571], [0.805, 3.897, 19.403], [8.805, 2.428, 20.902], [3.383, 7.3, 15.322], [5.533, 2.01, 17.662], [9.364, 7.823, 14.086], [1.168, 3.39, 10.745], [1.17, 9.564, 17.378], [2.105, 2.965, 16.996], [3.426, 0.742, 16.353], [3.489, 4.587, 15.055], [3.533, 9.461, 20.894], [7.073, 10.43, 16.809], [4.127, 2.336, 13.349], [8.906, 0.406, 16.353], [0.686, 9.101, 14.528], [2.033, 2.355, 10.65], [5.132, 2.36, 15.016], [2.224, 9.955, 15.488], [5.9, 2.44, 20.362], [5.693, 7.508, 18.952], [3.519, 7.391, 16.74], [7.6, 6.578, 13.599], [8.468, 4.403, 15.315], [10.467, 3.626, 15.475], [4.653, 3.814, 16.7], [8.87, 9.966, 12.208]]}, "structure_after_r2SCAN": {"cell_angstrom": [10.5, 10.5, 30.0], "elements": "O O O O Si Si O Si Si Si Si O O Si O O O O Si O O O Si O O O Si Si O Si Si Si Si O O O O Si O O O Si O Si O O O O Si O O O O O O Si Si O Si O O O O O Si O O O O Si O O Hf O O O O O O O O O O O O O O Hf O Hf O Hf O O Hf O O O O O Hf Hf O Hf O O O O O Hf O Hf Hf Hf O Hf O Hf O Hf O O O O O O Hf Hf Hf O Hf O O O Hf Hf Hf O O O O Hf Hf O O O O O Pa O O O O O O O Pa Pa O B O Pa O O B O Pa O Pa O", "tags": "11100110101111110100100100100100010101110111101110000011010011101010010111211112112221122211221212112121222222211222121212121112221211212112111211111111111111111111111111", "positions_angstrom": [[3.188, 2.182, 11.688], [9.998, 7.284, 16.352], [2.713, 8.036, 12.485], [1.158, 9.436, 7.491], [10.282, 9.322, 8.297], [6.661, 6.674, 12.677], [6.989, 0.155, 13.502], [3.871, 9.848, 6.805], [1.825, 2.026, 15.856], [7.702, 5.45, 6.756], [3.449, 0.4, 9.576], [3.968, 6.686, 10.823], [1.462, 5.896, 11.145], [10.207, 6.073, 17.399], [1.326, 10.106, 11.946], [1.207, 0.507, 16.144], [6.388, 6.367, 6.557], [10.506, 7.774, 12.129], [8.786, 3.986, 9.15], [4.925, 8.612, 6.635], [10.203, 4.696, 9.453], [4.45, 1.598, 9.126], [5.206, 7.167, 7.318], [5.833, 9.011, 15.342], [5.641, 7.363, 8.883], [8.546, 9.056, 5.717], [4.178, 5.584, 14.276], [4.771, 2.083, 7.613], [7.656, 3.997, 6.022], [1.175, 4.711, 10.072], [1.164, 9.407, 5.879], [3.706, 4.853, 8.213], [9.131, 0.048, 6.12], [4.921, 4.874, 9.318], [3.899, 6.18, 7.278], [7.997, 3.745, 10.533], [9.299, 10.493, 7.75], [7.599, 3.09, 11.962], [2.06, 1.235, 9.824], [5.586, 5.918, 13.608], [9.624, 7.906, 7.836], [6.857, 9.148, 14.128], [3.019, 5.616, 13.154], [8.492, 0.581, 12.985], [3.795, 10.04, 10.917], [0.422, 7.996, 5.471], [10.457, 9.314, 9.887], [6.499, 6.212, 11.134], [5.32, 6.278, 10.044], [3.931, 3.467, 7.381], [6.352, 2.299, 7.481], [4.395, 0.877, 6.57], [0.125, 0.099, 5.413], [2.744, 9.601, 5.62], [9.313, 1.057, 14.327], [10.506, 9.257, 11.498], [9.46, 7.758, 6.201], [8.422, 8.798, 14.582], [7.792, 2.586, 6.827], [8.871, 6.288, 5.981], [6.0, 2.967, 12.24], [8.269, 1.629, 11.805], [8.306, 3.651, 13.315], [8.246, 1.367, 5.838], [2.854, 9.627, 12.174], [8.867, 2.793, 8.039], [2.546, 2.03, 14.429], [2.251, 5.004, 8.912], [7.91, 5.144, 8.362], [2.758, 6.547, 11.85], [3.472, 9.816, 8.393], [6.378, 8.257, 12.856], [3.003, 1.524, 18.992], [4.463, 7.898, 17.413], [2.514, 8.438, 24.641], [6.653, 4.881, 20.852], [9.546, 0.02, 18.662], [4.26, 5.427, 17.382], [8.979, 3.086, 19.253], [7.756, 4.939, 24.643], [6.828, 9.88, 19.131], [6.628, 3.609, 18.594], [2.828, 6.687, 22.824], [10.571, 8.442, 24.591], [10.568, 4.947, 24.598], [10.218, 5.201, 14.591], [1.802, 0.06, 19.612], [6.608, -0.31, 24.212], [5.358, 3.197, 22.631], [9.2, 4.943, 23.122], [9.546, 6.548, 18.858], [5.243, 6.525, 20.466], [5.358, -0.31, 22.626], [8.084, 3.192, 22.828], [7.931, 5.088, 19.224], [8.083, -0.309, 22.827], [4.098, 4.826, 20.94], [5.314, 4.95, 24.589], [9.277, 5.018, 20.972], [4.153, 3.282, 18.93], [6.612, 3.191, 24.215], [5.52, -0.129, 20.511], [8.082, 6.691, 22.83], [5.548, 3.264, 20.467], [2.831, -0.31, 22.824], [10.61, -0.309, 22.637], [10.57, 1.441, 24.592], [7.757, 8.441, 24.644], [2.829, 3.194, 22.818], [3.946, 8.439, 23.108], [5.315, 8.442, 24.581], [10.486, -0.438, 20.387], [2.895, 8.627, 19.06], [1.366, -0.311, 24.218], [10.61, 3.194, 22.638], [6.608, 6.69, 24.216], [3.393, 6.696, 19.48], [1.366, 3.19, 24.219], [1.229, 5.572, 17.732], [1.364, 6.688, 24.222], [1.306, 8.256, 20.255], [2.512, 4.936, 24.642], [9.375, 8.448, 21.032], [2.513, 1.443, 24.635], [6.997, 3.937, 15.874], [4.136, 1.486, 20.86], [7.893, 1.352, 18.67], [3.949, 4.941, 23.11], [9.198, 8.441, 23.12], [5.316, 1.442, 24.58], [10.47, 3.294, 20.509], [7.757, 1.441, 24.639], [3.535, -0.274, 13.515], [9.111, 4.878, 17.15], [9.2, 1.441, 23.118], [10.563, 6.753, 20.58], [3.947, 1.442, 23.106], [4.249, -0.268, 18.886], [8.81, 1.761, 16.805], [10.611, 6.688, 22.638], [1.264, 5.121, 20.457], [2.659, 4.865, 19.011], [5.741, 9.765, 17.25], [5.358, 6.69, 22.628], [1.605, 2.874, 19.431], [9.799, 1.387, 21.028], [3.844, 6.74, 15.437], [6.072, 1.314, 17.593], [9.889, 7.156, 14.088], [1.323, 3.278, 10.789], [1.902, 8.649, 17.377], [2.924, 2.304, 17.046], [3.924, -0.1, 16.403], [4.261, 4.088, 14.848], [4.542, 8.502, 20.883], [7.761, 9.919, 16.799], [4.402, 2.053, 13.398], [9.599, -0.227, 16.245], [0.875, 8.801, 14.713], [2.175, 2.229, 10.77], [5.389, 1.8, 15.109], [2.738, 9.155, 15.487], [6.74, 1.585, 20.46], [6.612, 6.614, 19.068], [4.242, 6.665, 16.815], [8.129, 6.384, 13.223], [9.088, 3.497, 15.31], [11.084, 3.028, 15.888], [5.326, 3.264, 16.75], [9.215, 9.898, 12.189]]}, "run_times": ["melt and quench of 2 cells with the learned potential PET-MAD, 64 runs (170 atoms): 2,174 to 5,826 s each on 4 vCPUs (AMD EPYC, Intel Xeon).", "r²SCAN relaxation, 128 runs (170 atoms): 224 to 2,794 s each on 16 vCPUs (AMD EPYC, Intel Xeon).", "HSE06 single point, 4 runs (170 atoms): 547 to 1,471 s each on 16 vCPUs (AMD EPYC, Intel Xeon)."]}